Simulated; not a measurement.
{"formula": "Dy5NiPb3", "space_group": "P6_3/mcm", "property": "Bader charges", "method": {"name": "r²SCAN, with Bader's analysis of the density", "program": "our DFT code", "known_error": "In our tests on ten compounds of lanthanides with 4f in the core, our DFT code's charge on the lanthanide was 0.03 to 0.08 e higher than VASP's, and no other element's differed by more."}, "notes": ["Sites are numbered by element in the order of the structure's list, and are given only where an element's atoms differ by 0.05 e or more.", "A Bader charge is not an oxidation state: in a salt it's usually smaller, and in an alloy it also counts how the atoms share the space.", "Our own script averages the atoms' charges, and gives any maximum of the density on a bond between two like atoms of a non-metal or metalloid to those atoms.", "Electrons between the atoms, as in an electride, count as an atom's unless the density has a maximum there.", "The values leave out spin–orbit coupling.", "The remaining notes are on the crystal's structure and ground state.", "Dy is calculated as trivalent, with its 4f electrons held in the core, so their moment and levels are left out. Its PAW file is pslibrary's, regenerated with an added f projector that was set by agreement with VASP.", "The ground state's values with spin–orbit coupling are our DFT code's without it, plus the changes that VASP finds in r²SCAN, since our DFT code can't add it with our PAW files that hold 4f electrons in the core."], "structure": {"cell": {"a": 9.091, "c": 6.708}, "sites": [["Dy", "4d", "1/3", "2/3", 0], ["Dy", "6g", 0.2368, 0, 0.25], ["Ni", "2b", 0, 0, 0], ["Pb", "6g", 0.5999, 0, 0.25]], "relaxed_in": "r²SCAN", "starting_structure": "a calculated one from the Materials Project"}, "values": {"mean_charges_e": {"Dy": 1.41, "Ni": -1.53, "Pb": -1.83}, "charges_of_unlike_sites_e": {"Dy1": 1.33, "Dy2": 1.45}, "mean_basin_volumes_Å3": {"Dy": 19.4, "Ni": 23.1, "Pb": 40.0}}, "ground_state": {"method": "r²SCAN", "program": "our DFT code", "energy_above_hull_meV_per_atom": 15, "magnetic_order_without_4f_moments": "none"}, "run_times": {"this_property": ["Our DFT code, r²SCAN single point with Bader charges (18 atoms, 288 k-points): 26 s on 16 vCPUs (AMD EPYC)."]}}